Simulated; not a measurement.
{"formula": "P2S5", "space_group": "C2/c", "property": "band gap", "method": {"name": "HSE06, without phonons or spin–orbit coupling, but for the values that name the coupling", "program": "dft", "known_error": "In our tests on 150 semiconductors to which it gave 1 to 4 eV, HSE06 missed the measured gap by 0.3 eV on average, and was up to about 1 eV too narrow in ionic ones."}, "notes": ["HSE06's band edges were sought on its k-mesh, at points where the ground state's bands lie at or near their edges, and where its own levels pointed to a narrower gap. So a place that symmetry doesn't fix is usually taken from those bands, and is only rough.", "Coordinates of k are in the reciprocal axes of the conventional cell."], "caution": "The crystal's structure or ground state is in some doubt; see the notes after the results.", "values": {"band_gap_eV": 2.51, "gap_type": "indirect", "valence_top_at": "near k = (0.07, 0, 0.24)", "conduction_bottom_at": "near k = (0.36, 0.24, 0.18)", "least_direct_gap_eV": 2.58, "least_direct_gap_at": "near k = (0.18, 0, 0.19)", "band_gap_with_spin_orbit_eV": 2.51}, "structure": {"cell": {"a": 12.121, "b": 6.321, "c": 9.35, "beta": 116.41}, "sites": [["P", "8f", 0.1393, 0.1227, 0.4202], ["S", "4e", 0, 0.3206, 0.25], ["S", "8f", 0.1015, 0.1636, 0.9461], ["S", "8f", 0.2023, 0.3279, 0.6206]], "relaxed_in": "r²SCAN+rVV10", "starting_structure": "a calculated one from the Open Quantum Materials Database"}, "ground_state": {"method": "r²SCAN+rVV10", "program": "dft", "energy_above_hull_meV_per_atom": 39, "band_gap_eV": 1.81, "magnetic_order": "none"}, "notes_on_the_results": {"notes": ["At their nearest, the two edges' k-points lie 0.28 Å⁻¹ apart.", "Spin–orbit coupling doesn't change the gap in r²SCAN on this structure, and so is taken not to change HSE06's.", "The remaining notes are on the crystal's structure and ground state.", "The crystal's relaxation moved far from the starting structure.", "The crystal lies 39 meV per atom above another structure of this formula, one from the Materials Project in space group P-1, made of separate P₄S₁₀ molecules."]}, "run_times": {"this_property": ["HSE06 single point with band energies (14 atoms, 30 k-points, bands at 7 k-points): 12 s on 16 vCPUs (AMD EPYC).", "r²SCAN single point, 2 runs (14 atoms): 7 s (30 k-points) and 12 s (120 k-points) on 4 vCPUs (AMD EPYC).", "r²SCAN single point with band energies (14 atoms, 30 k-points, bands at 79 k-points): 8 s on 16 vCPUs (AMD EPYC).", "r²SCAN single point with band energies, 2 runs (14 atoms, 30 k-points): 8 s (bands at 15 k-points) and 13 s (bands at 38 k-points) on 4 vCPUs (AMD EPYC).", "r²SCAN+SOC single point with band energies (14 atoms, 30 k-points, with a search for the band edges over many further k-points): 47 s on 16 vCPUs (Intel Xeon).", "Together these used 21 vCPU-minutes.", "Of these, the runs added for a study of the band edges with spin–orbit coupling (methods run: r²SCAN, r²SCAN+SOC) used 17 vCPU-minutes.", "A calculation may also rest on runs that weren't added for it."]}}